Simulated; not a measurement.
{"series": "surface segregation, as the face changes (dopant: P; its sublattice: anion sites; crystal: AlN; cover: none)", "what_changes": "the face", "about": "These values are gathered from the members' own records, and the series may have further members that aren't given here. A pair of members is compared in the methods that have both. The methods disagree on it if two put it in opposite orders, each by more than any stated margin, and it's otherwise too close to tell if one is within that margin. Signs are counted likewise. A percentage is null where the mean size is within the margin. Agreement between methods doesn't show that they're right.", "quantities": [{"quantity": "the segregation energy from a deep layer to the lowest site in the outermost layer of the atoms that it replaces, with any cover left in place, in eV", "methods_and_checks": ["Plane-wave PAW DFT on slabs in VASP 6.6.1, with no zero-point terms. The structures were relaxed with r²SCAN+rVV10, and any other method is a single point on those. This sort of step missed our check against measurements. Against 6 measured segregation enthalpies on Si(001) and Ge(001), r²SCAN+rVV10 was off by 0.29 eV on average (53% of their mean size), and too low in 4. On the same structures the error was 0.30 eV (53%) in HSE06-D3(BJ), 0.26 eV (47%) in rev-vdW-DF2, 0.28 eV (51%) in RPBE. Of 9 differences over 0.3 eV between those cases, r²SCAN+rVV10 had the right sign in 8, and was off by 0.39 eV (72%) on average. The references are all one laboratory's, from growth that may not have reached equilibrium, and no compound was checked. These checks, and any counts of repeated searches, are from calculations in our DFT code, another code. On our DFT code's structures for 81 cases, VASP's barriers and energies differed from that code's by a mean 0.016 eV in r²SCAN+rVV10 (1.4% of their mean size), by 0.009 eV or less in HSE06-D3(BJ) and RPBE (under 1%), and by 0.031 eV in rev-vdW-DF2 (3%). In the 38 quickest of 64 cases that were repeated whole, r²SCAN+rVV10's values differed by a median 0.013 eV (1%). But three of those searches ended with another path or site, and had values up to fourfold, or 1.5 eV, apart. RPBE has no dispersion term, so can put a state that dispersion binds, as it does a large adsorbed molecule, far too high. The methods' agreement is therefore also counted without it. "], "members": [{"member": "(0001)-2×2 with metal adatoms", "note": "Its own record lists a doubt.", "r²SCAN+rVV10": -2.18, "HSE06-D3(BJ)": -2.0, "rev-vdW-DF2": -2.01, "RPBE": -2.07}, {"member": "(11-20)", "r²SCAN+rVV10": -3.44, "HSE06-D3(BJ)": -3.21, "rev-vdW-DF2": -3.3, "RPBE": -3.34}], "agreement": {"margin": 0.03, "all methods but RPBE": {"on_each_member's_sign": {"agree": 2, "disagree": 0}, "on_each_pair's_order": {"agree": 1, "disagree": 0}}, "all methods": {"on_each_member's_sign": {"agree": 2, "disagree": 0}, "on_each_pair's_order": {"agree": 1, "disagree": 0}}, "HSE06-D3(BJ) against r²SCAN+rVV10": {"on_each_member's_sign": {"agree": 2, "disagree": 0}, "on_each_pair's_order": {"agree": 1, "disagree": 0}, "mean_difference": 0.205, "mean_absolute_difference_as_percent_of_the_mean_size": 7.3, "mean_absolute_difference_in_changes_between_members_as_percent_of_their_mean_size": 4.0}, "rev-vdW-DF2 against r²SCAN+rVV10": {"on_each_member's_sign": {"agree": 2, "disagree": 0}, "on_each_pair's_order": {"agree": 1, "disagree": 0}, "mean_difference": 0.155, "mean_absolute_difference_as_percent_of_the_mean_size": 5.5, "mean_absolute_difference_in_changes_between_members_as_percent_of_their_mean_size": 2.4}, "RPBE against r²SCAN+rVV10": {"on_each_member's_sign": {"agree": 2, "disagree": 0}, "on_each_pair's_order": {"agree": 1, "disagree": 0}, "mean_difference": 0.105, "mean_absolute_difference_as_percent_of_the_mean_size": 3.7, "mean_absolute_difference_in_changes_between_members_as_percent_of_their_mean_size": 0.8}}}, {"quantity": "the segregation energy from a deep layer to the lowest site in the second outermost layer of the atoms that it replaces, with any cover left in place, in eV", "methods_and_checks": ["Plane-wave PAW DFT on slabs in VASP 6.6.1, with no zero-point terms. The structures were relaxed with r²SCAN+rVV10, and any other method is a single point on those. This sort of step missed our check against measurements. Against 6 measured segregation enthalpies on Si(001) and Ge(001), r²SCAN+rVV10 was off by 0.29 eV on average (53% of their mean size), and too low in 4. On the same structures the error was 0.30 eV (53%) in HSE06-D3(BJ), 0.26 eV (47%) in rev-vdW-DF2, 0.28 eV (51%) in RPBE. Of 9 differences over 0.3 eV between those cases, r²SCAN+rVV10 had the right sign in 8, and was off by 0.39 eV (72%) on average. The references are all one laboratory's, from growth that may not have reached equilibrium, and no compound was checked. These checks, and any counts of repeated searches, are from calculations in our DFT code, another code. On our DFT code's structures for 81 cases, VASP's barriers and energies differed from that code's by a mean 0.016 eV in r²SCAN+rVV10 (1.4% of their mean size), by 0.009 eV or less in HSE06-D3(BJ) and RPBE (under 1%), and by 0.031 eV in rev-vdW-DF2 (3%). In the 38 quickest of 64 cases that were repeated whole, r²SCAN+rVV10's values differed by a median 0.013 eV (1%). But three of those searches ended with another path or site, and had values up to fourfold, or 1.5 eV, apart. RPBE has no dispersion term, so can put a state that dispersion binds, as it does a large adsorbed molecule, far too high. The methods' agreement is therefore also counted without it. "], "members": [{"member": "(0001)-2×2 with metal adatoms", "note": "Its own record lists a doubt.", "r²SCAN+rVV10": -0.62, "HSE06-D3(BJ)": -0.62, "rev-vdW-DF2": -0.57, "RPBE": -0.6}, {"member": "(11-20)", "r²SCAN+rVV10": -0.52, "HSE06-D3(BJ)": -0.46, "rev-vdW-DF2": -0.48, "RPBE": -0.49}], "agreement": {"margin": 0.03, "all methods but RPBE": {"on_each_member's_sign": {"agree": 2, "disagree": 0}, "on_each_pair's_order": {"agree": 1, "disagree": 0}}, "all methods": {"on_each_member's_sign": {"agree": 2, "disagree": 0}, "on_each_pair's_order": {"agree": 1, "disagree": 0}}, "HSE06-D3(BJ) against r²SCAN+rVV10": {"on_each_member's_sign": {"agree": 2, "disagree": 0}, "on_each_pair's_order": {"agree": 1, "disagree": 0}, "mean_difference": 0.03, "mean_absolute_difference_as_percent_of_the_mean_size": 5.3, "mean_absolute_difference_in_changes_between_members_as_percent_of_their_mean_size": 60.0}, "rev-vdW-DF2 against r²SCAN+rVV10": {"on_each_member's_sign": {"agree": 2, "disagree": 0}, "on_each_pair's_order": {"agree": 1, "disagree": 0}, "mean_difference": 0.045, "mean_absolute_difference_as_percent_of_the_mean_size": 7.9, "mean_absolute_difference_in_changes_between_members_as_percent_of_their_mean_size": 10.0}, "RPBE against r²SCAN+rVV10": {"on_each_member's_sign": {"agree": 2, "disagree": 0}, "on_each_pair's_order": {"agree": 1, "disagree": 0}, "mean_difference": 0.025, "mean_absolute_difference_as_percent_of_the_mean_size": 4.4, "mean_absolute_difference_in_changes_between_members_as_percent_of_their_mean_size": 10.0}}}]}